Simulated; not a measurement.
{"formula": "Ho5PdBi2", "space_group": "Pnma", "property": "orbital make-up of the electronic states", "method": {"name": "r²SCAN+rVV10, with Löwdin's projections of the states", "program": "our DFT code", "known_error": "In our tests on 61 crystals, our DFT code and VASP agreed within 0.05 eV on a centre and 1 point on a share nine times in ten, but another choice of orbitals often changes a share by 10 to 60% of itself, and typically moves a centre by 0.1 eV, or by 0.3 for an early metal's d and 0.7 for a metal's p."}, "notes": ["Our DFT code projects the states on free atoms' orbitals, made orthogonal by Löwdin's method, and our own script averages over energy, so counts and shares are approximate.", "A shell's centre is the mean energy of the middle 80% of its filled states, over all its element's atoms, and its marks are the means around their 10% and 90% points. Its count includes its share of the bonds, so a formally empty shell has one too.", "Energies are from the Fermi level, and states are counted down to −12 eV, or −17 for Ho 5d, Bi 6s and Bi 6p. A shell may have gaps between its marks, so its centre is a mean and needn't be a level. Weight in a distant band can pull a mark far out, and the centre too.", "Densities of states are of both spins, and are converged to about 5%, except beside narrow peaks and in dips. Those at the Fermi level are averaged over about 0.1 eV, so beside a steep edge they take in its tail.", "The rest of the states lies in shells that aren't named, such as most elements' outer s, or in no orbital, as between the atoms. Most metals' empty p shells aren't projected on, so their neighbours' counts and shares take in part of that weight.", "The d shell of Ho is wide enough to take in part of the neighbours' states, so its weight in the filled states and at the Fermi level can be too high.", "These states are calculated without spin–orbit coupling, which would split Bi 6p.", "The remaining notes are on the crystal's structure and ground state.", "Ho is calculated as trivalent, with its 4f electrons held in the core, so their moment and levels are left out. Its PAW file is pslibrary's, regenerated with an added f projector that was set by agreement with VASP.", "The ground state's values with spin–orbit coupling are our DFT code's without it, plus the changes that VASP finds in r²SCAN, since our DFT code can't add it with our PAW files that hold 4f electrons in the core."], "caution": "The crystal's structure or ground state is in some doubt; see the notes after the results.", "values": {"filled_shells": {"Ho 5d": {"electrons_per_atom": 2.1, "centre_eV": -2.04, "lower_mark_eV": -5.6, "upper_mark_eV": -0.3}, "Pd 4d": {"electrons_per_atom": 9.1, "centre_eV": -3.87, "lower_mark_eV": -4.2, "upper_mark_eV": -3.4}, "Bi 6s": {"electrons_per_atom": 1.6, "centre_eV": -11.57, "lower_mark_eV": -11.9, "upper_mark_eV": -10.6}, "Bi 6p": {"electrons_per_atom": 3.7, "centre_eV": -3.18, "lower_mark_eV": -4.7, "upper_mark_eV": -1.9}}, "states_at_the_fermi_level_per_eV_per_atom": 0.54, "mean_states_per_eV_per_atom_in_ranges_from_the_fermi_level": {"−1.5 to 0 eV": 0.56, "−0.3 to 0 eV": 0.65, "0 to 0.3 eV": 0.78, "0 to 1.5 eV": 0.82}, "shares_at_the_fermi_level_percent": {"Ho 5d": 77, "Bi 6p": 4, "Pd 4d": 3, "the rest": 16}, "states_at_the_fermi_level_per_eV_per_atom_of_its_element": {"Ho 5d": 0.67, "Pd 4d": 0.12, "Bi 6s": 0.008, "Bi 6p": 0.079}}, "structure": {"cell": {"a": 12.206, "b": 8.883, "c": 7.996}, "sites": [["Ho", "4c", -0.0001, 0.25, 0.043], ["Ho", "4c", 0.2098, 0.25, 0.3362], ["Ho", "4c", 0.3037, 0.25, 0.8658], ["Ho", "8d", 0.0671, 0.0465, 0.6806], ["Pd", "4c", 0.4852, 0.25, 0.0823], ["Bi", "8d", 0.1739, 0.5074, 0.0655]], "relaxed_in": "r²SCAN+rVV10", "starting_structure": "a calculated one from the Materials Project"}, "ground_state": {"method": "r²SCAN+rVV10", "program": "our DFT code", "energy_above_hull_meV_per_atom": 0, "magnetic_order_without_4f_moments": "ferromagnetic", "kind_of_order_is_decided_in_this_method": false}, "notes_on_the_results": {"notes": ["Within 1.5 eV of the Fermi level the density of states, per eV and atom and averaged over about 0.1 eV, is highest (0.96) at +0.45 eV. Within 1.5 eV of the Fermi level it is lowest (0.28) at the lower end of that range.", "The remaining notes are on the crystal's structure and ground state.", "The magnetic order is undecided, since a rougher run with opposed spins, which are slight within the atomic spheres, ended near or below parallel spins and wasn't followed up. DFT often gives a metal weak moments, outside its 4f shells, that the real one lacks, so this one's may not be real. In the real crystal, ordered 4f spins can induce such weak moments, and set their order."]}, "run_times": {"this_property": ["Our DFT code, r²SCAN+rVV10 single point with density of states (32 atoms, 60 k-points, 432-point k-mesh for the density of states, spin-polarised): 10 min on 16 vCPUs (AMD EPYC)."]}}